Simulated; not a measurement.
{"material": "amorphous HfO₂", "defect": "Y in place of Hf", "method": "These results are calculated by density functional theory, in the hybrid HSE06 unless a key names another functional. The film is modelled by 6 periodic cells, with no surface, which were chosen from 12 for a low energy and a wide gap. First the learned potential PET-MAD-S 1.6 quenched them from the melt at about 70 K/ps, with springs to keep hot anions from pairing. r²SCAN then aged each by keeping whichever of over 100 local disturbances lowered it, and r²SCAN+rVV10 relaxed it to zero stress. Plain r²SCAN then relaxed its atoms once more. Each site is a random Hf atom of a cell. The film only relaxes about the defect, and isn't melted or annealed with it, so an impurity that was there during growth may be bonded otherwise. Our plane-wave PAW DFT code relaxed each charge at fixed volume and spin, first in r²SCAN (500 eV) from distorted starts and from the neighbouring charges' structures, and then in HSE06 (450 eV) from the best of those, at Γ. Spin–orbit coupling and zero-point motion are left out. Charged cells have Kumagai and Oba's correction, and vertical levels that of Gake et al., both in our own code, with the film's dielectric constants from perturbation theory in r²SCAN, at Γ in one to three of its cells.", "known_error": "In our tests, mostly on vacancies, H and main-group guests in oxides and nitrides, a site's thermodynamic level in HSE06 moved by 0.05 eV in VASP at the same structures (root mean square), by 0.2 in a cell four times as large, and by 0.2 with 60% more starts, which moved a mean of six sites by 0.1. Most hardly moved, and a few by 1 eV or more. Those starts moved HSE06's vertical levels by 0.4 eV, and formation energies in both HSE06 and r²SCAN by 0.2, apart from two sites in Si₃N₄. Where we compared them, HSE06's gaps of such cells lay from about 1.5 eV under measured ones (SiO₂ and AlN) to about 1 over (Nb₂O₅), so whether a level near an edge is in a real film's gap isn't settled.", "check_against_measurements": "In HSE06, eleven vertical levels in amorphous oxides were 0.9 eV from measured absorption, photoemission and detrapping energies (root mean square), which misses our bar of 0.6, though an absorption also has the attraction that these leave out. The error in a change was 1.2 eV, against 2.1 for predicting none. HSE06's thermodynamic levels in two silicate glasses failed against redox potentials in melts: under 80% of pairs were in order, and changes were worse than predicting none. A melt compensates each charge and these cells don't, and the errors follow the defect's charge, by about 1 eV for each unit.", "definitions": "A level is the Fermi level at which two relaxed charges are equal in energy, whatever barrier lies between them. A vertical level keeps the atoms of its first charge, and has no attraction between electron and hole. Each method's edges are its own highest filled and lowest empty levels of the same cell with nothing added. They can be tail states, and they and the film's own traps can lie on the miscoordinated atoms that a fast quench leaves. U is the level at which a charge gains an electron less that at which it loses one. It is given only at sites where every carrier is on or beside the defect, and the spin on the Y changes in both steps with no bond between anions made or broken, so its mean needn't be the difference of the mean levels. A carrier counts as spread if under about half of it lies in a sphere of 15 atoms' volume. So small a cell can't hold a shallow, hydrogen-like state. A state with no unpaired electron is spin-restricted. Each method has its own state of each charge, which is the lowest that it found, except that one with a spread carrier has to be 0.7 eV lower to count, and one with a carrier trapped elsewhere 0.5 eV. Charges that weren't tried can be lower, as the film itself can trap further carriers. A bond is any contact within 0.45 Å of the covalent radii's sum that no third atom bridges at over 80°. Formation energies have the Fermi level at the method's own valence edge, and exchange atoms with hcp Y and hcp Hf. They leave out what the glass itself gained, where undoing the defect shows a gain. If the Y held all the change, its formal valence would be the charge plus 4. An atom's spin or share is that in its Voronoi cell.", "charges_tried": ["0", "−1"], "site": "3 of 6", "place_angstrom": [8.44, 3.49, 8.12], "bonds_of_the_Hf_that_was_there_in_r2scan": "O at 2.02, O at 2.02, O at 2.02, O at 2.10, O at 2.15, O at 2.29 Å", "the_host_cells_atoms_by_number_of_bonds_in_r2scan": {"Hf": {"5": 1, "6": 13, "7": 21, "8": 1}, "O": {"2": 1, "3": 49, "4": 21, "5": 1}}, "structure_before_relaxing_made_from_the_r2scan_host": {"lattice_angstrom": [[10.938, -0.028, -0.03], [-0.025, 11.198, -0.152], [-0.032, -0.155, 10.97]], "positions_angstrom": {"Hf1": [6.68, 6.66, 3.52], "Hf2": [5.98, 1.16, 1.39], "Hf3": [10.53, 9.28, 6.73], "Hf4": [8.79, 0.35, 9.76], "Hf5": [5.12, 8.15, 1.07], "Hf6": [5.06, 5.29, 9.14], "Hf7": [2.03, 9.23, 1.51], "Hf8": [10.78, 1.2, 7.3], "Hf9": [0.88, 11.02, 4.26], "Hf10": [2.1, 4.07, 8.31], "Hf11": [7.64, 8.37, 9.2], "Hf12": [6.44, 10.15, 6.79], "Hf13": [2.28, 2.23, 1.56], "Hf14": [10.41, 8.07, 0.11], "Hf15": [1.04, 5.84, 5.53], "Hf16": [5.57, 2.1, 8.78], "Hf17": [10.15, 6.3, 8.27], "Hf18": [4.31, 5.18, 5.21], "Hf19": [4.87, 4.41, 1.29], "Hf20": [6.79, 6.37, 6.71], "Hf21": [10.22, 4.42, 2.96], "Hf22": [9.7, 7.99, 3.35], "Hf23": [2.2, 5.89, 10.92], "Hf24": [1.15, -0.02, 10.28], "Hf25": [4.48, 10.11, 9.85], "Hf26": [7.17, 3.62, 3.73], "Hf27": [3.73, 8.35, 4.34], "Hf28": [1.99, 2.65, 5.27], "Hf29": [8.8, 1.16, 4.87], "Hf30": [8.14, 5.59, 0.51], "Hf31": [3.17, 10.43, 6.83], "Hf32": [6.45, 10.24, 3.34], "Hf33": [9.12, 10.87, 1.59], "Hf34": [5.0, 1.33, 5.14], "Hf35": [10.64, 3.07, 10.77], "O36": [4.13, 3.11, 4.81], "O37": [10.12, 0.3, 3.44], "O38": [2.72, 10.81, 8.86], "O39": [5.93, 8.7, 10.24], "O40": [3.45, 8.84, 10.97], "O41": [2.77, 8.72, 6.07], "O42": [6.44, 3.84, 8.11], "O43": [6.55, 6.6, 8.76], "O44": [6.88, 2.2, 5.1], "O45": [9.47, 10.98, 6.2], "O46": [2.85, 4.48, 1.15], "O47": [9.28, 4.02, 1.08], "O48": [10.67, 6.25, 3.95], "O49": [9.57, 6.83, 1.56], "O50": [7.49, 10.39, 8.51], "O51": [5.23, 0.78, 10.31], "O52": [7.72, 0.53, 11.42], "O53": [2.3, 9.81, 3.5], "O54": [0.19, 7.32, 6.65], "O55": [2.79, 6.46, 4.64], "O56": [10.61, 10.83, 8.56], "O57": [3.47, 7.97, 2.3], "O58": [5.57, 10.28, 1.34], "O59": [8.95, 9.64, -0.3], "O60": [5.37, 0.91, 7.2], "O61": [8.14, 7.46, 4.57], "O62": [7.1, 8.33, 7.02], "O63": [10.7, 9.17, 4.68], "O64": [1.09, 4.36, 10.06], "O65": [9.1, 3.02, 3.86], "O66": [0.47, 6.8, 9.77], "O67": [8.19, 9.33, 2.62], "O68": [4.89, 10.07, 5.2], "O69": [5.29, 7.09, 5.11], "O70": [1.27, 7.32, 1.15], "O71": [0.41, 4.92, 7.39], "O72": [1.51, 1.97, 10.61], "O73": [8.54, 5.43, 7.22], "O74": [4.37, 6.29, 0.14], "O75": [7.69, 0.67, 2.88], "O76": [10.01, 2.09, 9.04], "O77": [4.01, 3.38, 8.98], "O78": [9.32, 4.5, 9.63], "O79": [0.77, 4.07, 4.46], "O80": [5.13, 5.16, 3.13], "O81": [9.46, 8.28, 8.15], "O82": [4.26, 2.41, 1.27], "O83": [7.54, 1.86, 9.11], "O84": [6.68, 6.8, 1.4], "O85": [0.9, 9.48, -0.3], "O86": [7.26, 10.9, 5.1], "O87": [6.61, 5.03, 5.09], "O88": [9.15, 2.34, 6.62], "O89": [2.61, 4.49, 6.27], "O90": [5.66, 8.41, 3.12], "O91": [1.95, 1.58, 3.46], "O92": [3.05, 0.81, 5.67], "O93": [2.23, 11.33, 0.97], "O94": [5.2, 0.71, 3.31], "O95": [0.23, 1.56, 5.35], "O96": [3.02, 5.78, 8.99], "O97": [1.09, 10.68, 6.47], "O98": [4.92, 5.58, 7.08], "O99": [10.31, 0.84, 0.31], "O100": [0.56, 3.38, 1.78], "O101": [10.72, 9.29, 1.93], "O102": [6.3, 4.62, -0.23], "O103": [8.11, 5.24, 2.87], "O104": [4.79, 9.66, 7.92], "O105": [6.48, 3.09, 1.97], "O106": [8.74, 6.89, 10.13], "O107": [1.59, 2.31, 7.4], "Y108": [8.44, 3.49, 8.12]}}, "gap_in_hse06_ev": 5.76, "gap_in_r2scan_ev": 4.62, "levels": [{"charges": "0/−1", "above_valence_edge_in_hse06_ev": 0.91, "below_conduction_edge_in_hse06_ev": 4.85, "above_valence_edge_in_r2scan_ev": 0.26, "notes_on_hse06": ["Here the spin changes on the atoms beside the Y, and hardly on the Y itself."]}], "vertical_levels": [{"from_charge": "0", "to_charge": "−1", "above_valence_edge_in_hse06_ev": 2.58, "below_conduction_edge_in_hse06_ev": 3.18}], "states_in_hse06": [{"charge": "0", "unpaired_electrons": 1, "carriers": "on or beside the defect", "lowest_of_the_charges_tried_at_fermi_levels": "below 0.91 eV", "formation_energy_in_r2scan_ev": 2.58, "bonds_of_the_added_Y": "O at 2.12, O at 2.19, O at 2.23, O at 2.24, O at 2.25, O at 2.35 Å", "atoms_with_most_spin": [{"atom": "O42", "spin": 0.53, "from_the_added_atom_angstrom": 2.2, "bonds": "Hf at 2.14, Hf at 2.21, Y at 2.24 Å"}, {"atom": "O98", "spin": 0.41, "from_the_added_atom_angstrom": 4.0, "bonds": "Hf at 2.07, Hf at 2.13, Hf at 2.15 Å"}], "other_minima": [{"uncorrected_energy_over_this_in_hse06_ev": 0.48, "unpaired_electrons": 1}], "unpaired_electrons_tried_in_either_method": [1], "starts": {"HSE06": 3, "r²SCAN": 8}, "largest_force_ev_per_angstrom": 0.025, "relaxed_positions_of_atoms_that_moved_over_0.15_angstrom": {"O42": [6.27, 3.9, 8.04], "O73": [8.57, 5.62, 7.18], "O78": [9.42, 4.61, 9.71], "O98": [5.06, 5.34, 7.07]}}, {"charge": "−1", "unpaired_electrons": 0, "lowest_of_the_charges_tried_at_fermi_levels": "above 0.91 eV", "formation_energy_in_r2scan_ev": 2.84, "correction_included_in_hse06_ev": 0.18, "bonds_of_the_added_Y": "O at 2.14, O at 2.17, O at 2.19, O at 2.23, O at 2.27, O at 2.39 Å", "unpaired_electrons_tried_in_either_method": [0], "starts": {"HSE06": 1, "r²SCAN": 7}, "largest_force_ev_per_angstrom": 0.026, "relaxed_positions_of_atoms_that_moved_over_0.15_angstrom": {"O42": [6.28, 3.83, 8.12], "O73": [8.53, 5.61, 7.2]}}]}